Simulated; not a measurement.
{"material": "amorphous SiO₂/largely crystalline HfO₂ with an oxide layer of 50% In and 50% Th", "family": "dipole layers between amorphous silica and largely crystalline hafnia", "design": {"dopant": "Th", "codopant": "In", "share": 50}, "added_cations_1e14_per_cm2": {"In": 3.63, "Th": 3.63}, "method": "Learned potentials made this structure. NEP89 quenched the two films, and PET-MAD relaxed them, and then, with every mass set to 25 u, melted the middle of the stack at 5000 K, held it at 3200 K for 4.5 ps, cooled it to 1400 K in 9 ps and then to 100 K, and relaxed it. r²SCAN at 500 eV (PAW, Γ point, dipole correction) then relaxed it for up to 12 steps, towards 0.12 eV/Å. Atoms tagged 0 stayed where the potentials put them, and those tagged 2 moved as one body. The undoped stacks' and crystalline oxides' values were calculated beforehand in the DFT code, with the same PAW files. A threshold shift is the vacuum step of a blank, which is the same stack with a layer of HfO₂, less this stack's.", "check_against_measurements": "This method missed its check: for six elements, differences between mean shifts were 0.32 V off, where 0.25 was allowed and predicting no change gives 0.44. That supports a large change's direction, and not its size. The other quantities are unchecked. No measured shift was compared for In. No measured shift was compared for Th.", "limits": "There is no silicon channel, gate metal or fixed charge, and the layer was put at the interface by hand. The potentials have no explicit long-range electrostatics. PET-MAD's energies favour large dipoles more than r²SCAN's do, so it probably exaggerates differences between layers. The slab's free faces can set its gap. The melt's height is fixed by an assumed volume for each oxide, which the added thickness mostly repeats.", "note": "This is one small glass. Its step scatters from glass to glass by 0.6 to 1.2 V, depending on the layer, so only the mean of many is a prediction. A state's shares are as the DFT code divides it among the atoms, and another division would give other shares.", "zero_of_the_shifts": "The blank only adds HfO₂ to HfO₂, which should shift nothing, yet its vacuum step lies 0.26 ± 0.05 V from that of the stack with no layer, for an unknown cause. So the zero of these shifts is unsure by about that much, and those from the blank were mostly more negative than the measured ones. This layer's mean shift is negative from the blank and positive from the stack with no layer, so the calculation doesn't show which way it moves a threshold.", "threshold_shift_of_all_cells_V": {"mean": -0.2, "standard_error": 0.065, "cells": 126, "mean_from_the_stack_with_no_layer": 0.063}, "r2SCAN": {"vacuum_step_hafnia_less_silica_eV": -0.887, "slab_gap_eV": 2.867, "highest_filled_state_shares": {"Si": 0.0, "O": 0.95, "Hf": 0.05, "Th": 0.0, "In": 0.0}, "lowest_empty_state_shares": {"Si": 0.01, "O": 0.5, "Hf": 0.07, "Th": 0.03, "In": 0.39}, "threshold_shift_V": -1.03, "largest_force_left_eV_per_angstrom": 0.097, "dopants": {"In": {"effective_coordination_number": 5.05, "oxygen_bond_angstrom": 2.157, "share_of_its_oxygens_on_Si": 0.17, "share_of_its_oxygens_on_Hf": 0.83}, "Th": {"effective_coordination_number": 6.11, "oxygen_bond_angstrom": 2.346, "share_of_its_oxygens_on_Si": 0.32, "share_of_its_oxygens_on_Hf": 0.63}}, "Si_O_Si_bridges": 43, "oxygens_on_one_Si": 10, "O_O_bonds": 0}, "structure_from_the_learned_potentials": {"cell_angstrom": [10.5, 10.5, 29.0], "elements": "Si Si O O Si O Si O O O O O Si O O O Si O O O O Si O O Si O O O O O Si O O O O O O Si O O Si O O O Si O O O O O O Si O Si O O O Si O Si Si O Si Si Si Si Si O Si O Si O O O O Hf O Hf O O Hf O O Hf Hf Hf O Hf Hf O Hf O O O O O O O O Hf Hf O O O Hf Hf O Hf O O O O O Hf O O Hf Hf O O O Hf O O O O O Hf O O O Hf Hf O O O O Hf Hf Hf O O O O O Th O O O O In O O Th O In O O O In In O O Th Th O", "tags": "1110110010101001010011110011100110001110111001110010000001111010000001102221222211111211211112222121222122122211211222111121112111222122112121211111111111111111111111", "positions_angstrom": [[10.125, 6.932, 11.344], [9.564, 4.108, 11.251], [7.93, 9.566, 10.019], [8.092, 8.083, 7.572], [0.05, 2.311, 8.802], [9.054, 7.128, 15.134], [3.524, 4.917, 7.598], [3.116, 3.634, 6.654], [2.796, 9.107, 10.678], [4.098, 6.416, 5.106], [3.384, 0.976, 10.372], [0.769, 2.7, 5.677], [2.08, 8.65, 12.077], [2.774, 8.664, 6.076], [2.64, 6.227, 7.239], [7.62, 1.62, 9.557], [5.498, 5.743, 5.738], [10.265, 3.212, 10.113], [1.29, 6.825, 5.15], [4.812, 10.078, 5.67], [5.297, 9.467, 9.999], [4.72, 3.608, 9.819], [9.581, 7.386, 9.881], [2.018, 2.294, 12.354], [6.309, 0.128, 5.864], [5.06, 5.32, 7.245], [3.437, 7.283, 15.705], [4.27, 3.242, 11.339], [3.474, 4.386, 9.115], [6.863, 2.955, 7.308], [2.055, 2.389, 6.633], [5.2, 2.266, 9.027], [3.85, 9.754, 14.877], [10.346, 6.828, 7.491], [1.585, 2.335, 8.191], [8.13, 5.674, 8.586], [1.222, 9.558, 13.108], [8.839, 1.738, 12.998], [7.296, 1.807, 13.472], [6.619, 6.899, 5.682], [8.665, 0.508, 10.117], [10.015, 0.795, 9.21], [6.75, 7.129, 10.274], [3.594, 10.123, 8.105], [2.75, 7.057, 5.845], [8.099, 4.783, 11.01], [5.896, 4.691, 9.843], [6.596, 8.831, 12.224], [6.418, 1.572, 5.105], [9.166, 7.465, 5.25], [8.963, 0.783, 11.678], [3.431, 10.082, 6.499], [10.021, 4.987, 5.74], [7.791, 7.989, 5.965], [2.642, 0.963, 6.135], [6.151, 4.342, 5.131], [6.517, 0.387, 7.449], [3.885, 8.21, 14.452], [1.067, 7.544, 11.548], [3.773, 10.025, 9.748], [3.412, 1.853, 11.727], [9.66, 3.036, 7.66], [7.197, 5.591, 9.917], [9.029, 7.041, 8.412], [10.364, 6.546, 5.88], [6.956, 3.012, 5.674], [6.589, 1.735, 8.335], [8.534, 3.008, 5.278], [9.867, 3.431, 6.085], [9.453, 3.221, 12.608], [6.634, 8.738, 10.612], [7.341, 9.453, 5.412], [6.149, 7.472, 23.889], [8.542, 9.22, 21.882], [3.342, 0.471, 23.836], [5.158, 6.046, 15.824], [5.82, 2.221, 22.078], [9.958, 0.468, 22.367], [6.149, 0.472, 23.889], [3.292, 9.222, 21.879], [7.574, 7.424, 13.8], [9.568, 3.927, 20.145], [4.614, 5.948, 17.94], [0.644, 3.908, 18.47], [8.555, 2.103, 19.83], [7.293, 9.22, 23.466], [1.993, 10.24, 18.687], [5.543, 3.841, 18.299], [4.707, 7.471, 22.362], [1.746, 4.315, 19.993], [3.231, 9.198, 19.798], [9.867, 0.46, 20.078], [7.294, 4.934, 18.217], [5.82, 5.72, 22.077], [3.291, 2.222, 21.88], [0.9, 0.468, 23.892], [3.291, 5.724, 21.88], [2.903, 2.369, 15.087], [8.59, 3.972, 23.841], [5.787, 7.757, 18.464], [2.045, 5.718, 23.467], [6.149, 3.972, 23.891], [0.57, 9.22, 22.079], [9.612, 2.282, 18.123], [7.294, 5.72, 23.467], [2.045, 2.219, 23.467], [0.841, 0.183, 16.203], [7.294, 2.22, 23.467], [0.899, 3.969, 23.895], [3.34, 3.971, 23.835], [4.476, 7.49, 20.154], [2.036, 7.52, 19.441], [8.541, 2.222, 21.883], [3.152, 5.676, 19.625], [9.913, 1.242, 14.116], [3.341, 7.472, 23.838], [9.957, 7.469, 22.367], [4.708, 3.972, 22.363], [4.516, 0.261, 20.297], [5.488, 4.059, 16.278], [4.635, 4.291, 20.036], [0.458, 7.431, 18.224], [0.569, 5.719, 22.08], [6.606, 7.172, 16.754], [9.809, 7.509, 20.118], [9.826, 9.182, 18.074], [0.569, 2.219, 22.082], [5.843, 0.562, 18.9], [6.846, 2.413, 18.881], [7.36, 0.411, 20.244], [0.901, 7.469, 23.892], [2.046, 9.218, 23.466], [9.957, 3.969, 22.368], [5.482, 7.806, 14.361], [8.59, 7.471, 23.842], [8.59, 0.47, 23.84], [6.992, 9.495, 18.248], [8.451, 9.197, 19.716], [4.709, 0.472, 22.364], [0.314, 0.625, 18.106], [5.82, 9.222, 22.076], [9.809, 5.732, 17.96], [8.541, 5.723, 21.882], [6.882, 5.6, 14.642], [1.622, 2.254, 17.859], [10.316, 9.243, 14.847], [3.743, 5.032, 14.593], [0.016, 5.364, 11.497], [9.023, 7.364, 12.439], [7.243, 7.487, 19.783], [8.244, 5.762, 16.458], [4.576, 1.962, 18.009], [4.479, 9.376, 18.133], [6.024, 10.409, 13.937], [4.457, 1.209, 12.812], [1.018, 2.68, 14.132], [7.987, 9.354, 14.46], [0.525, 4.315, 15.28], [1.887, 5.458, 17.779], [8.469, 5.759, 19.768], [1.89, 5.772, 15.661], [5.367, 1.335, 15.501], [0.88, 7.662, 16.259], [3.244, 0.81, 16.619], [4.879, 3.163, 14.261], [3.216, 7.927, 13.016]]}, "structure_after_r2SCAN": {"cell_angstrom": [10.5, 10.5, 29.0], "elements": "Si Si O O Si O Si O O O O O Si O O O Si O O O O Si O O Si O O O O O Si O O O O O O Si O O Si O O O Si O O O O O O Si O Si O O O Si O Si Si O Si Si Si Si Si O Si O Si O O O O Hf O Hf O O Hf O O Hf Hf Hf O Hf Hf O Hf O O O O O O O O Hf Hf O O O Hf Hf O Hf O O O O O Hf O O Hf Hf O O O Hf O O O O O Hf O O O Hf Hf O O O O Hf Hf Hf O O O O O Th O O O O In O O Th O In O O O In In O O Th Th O", "tags": "1110110010101001010011110011100110001110111001110010000001111010000001102221222211111211211112222121222122122211211222111121112111222122112121211111111111111111111111", "positions_angstrom": [[10.292, 6.967, 11.22], [9.68, 4.159, 11.198], [8.048, 9.584, 9.947], [8.092, 8.083, 7.572], [0.063, 2.303, 8.78], [9.578, 7.154, 14.912], [3.524, 4.917, 7.598], [3.116, 3.634, 6.654], [3.002, 9.044, 10.698], [4.098, 6.416, 5.106], [3.494, 0.944, 10.425], [0.769, 2.7, 5.677], [2.278, 8.616, 12.097], [2.774, 8.664, 6.076], [2.64, 6.227, 7.239], [7.636, 1.616, 9.55], [5.498, 5.743, 5.738], [10.293, 3.169, 10.097], [1.29, 6.825, 5.15], [4.812, 10.078, 5.67], [5.424, 9.498, 9.906], [4.73, 3.634, 9.831], [9.692, 7.465, 9.803], [2.205, 2.093, 12.554], [6.309, 0.128, 5.864], [5.06, 5.32, 7.245], [3.961, 7.378, 15.708], [4.256, 3.278, 11.339], [3.489, 4.409, 9.119], [6.863, 2.955, 7.308], [2.055, 2.389, 6.633], [5.214, 2.294, 9.033], [4.341, 9.785, 14.686], [10.346, 6.828, 7.491], [1.585, 2.335, 8.191], [8.13, 5.674, 8.586], [1.464, 9.568, 13.112], [9.121, 1.859, 12.944], [7.562, 2.01, 13.363], [6.619, 6.899, 5.682], [8.734, 0.537, 10.088], [10.051, 0.784, 9.145], [6.819, 7.148, 10.223], [3.594, 10.123, 8.105], [2.75, 7.057, 5.845], [8.18, 4.787, 11.007], [5.917, 4.709, 9.914], [6.796, 8.888, 12.117], [6.418, 1.572, 5.105], [9.166, 7.465, 5.25], [9.082, 0.843, 11.643], [3.431, 10.082, 6.499], [10.021, 4.987, 5.74], [7.791, 7.989, 5.965], [2.642, 0.963, 6.135], [6.151, 4.342, 5.131], [6.517, 0.387, 7.449], [4.281, 8.215, 14.358], [1.216, 7.566, 11.547], [3.875, 10.022, 9.738], [3.57, 1.816, 11.794], [9.66, 3.036, 7.66], [7.237, 5.588, 9.938], [9.029, 7.041, 8.412], [10.364, 6.546, 5.88], [6.956, 3.012, 5.674], [6.589, 1.735, 8.335], [8.534, 3.008, 5.278], [9.867, 3.431, 6.085], [9.69, 3.342, 12.587], [6.752, 8.758, 10.519], [7.341, 9.453, 5.412], [6.986, 7.629, 23.638], [9.378, 9.378, 21.631], [4.178, 0.628, 23.586], [5.652, 6.106, 15.722], [6.657, 2.379, 21.827], [10.795, 0.625, 22.116], [6.985, 0.629, 23.638], [4.129, 9.38, 21.629], [7.921, 7.449, 13.769], [10.347, 4.07, 19.868], [5.307, 6.063, 17.806], [1.36, 4.038, 18.101], [9.326, 2.254, 19.588], [8.13, 9.378, 23.216], [2.725, 10.246, 18.371], [6.23, 3.918, 18.137], [5.544, 7.629, 22.112], [2.496, 4.438, 19.651], [4.028, 9.318, 19.561], [10.668, 0.608, 19.836], [7.953, 5.078, 18.012], [6.657, 5.878, 21.826], [4.128, 2.38, 21.629], [1.736, 0.625, 23.642], [4.128, 5.882, 21.629], [3.519, 2.503, 15.017], [9.426, 4.13, 23.59], [6.565, 7.898, 18.216], [2.882, 5.876, 23.216], [6.985, 4.13, 23.64], [1.406, 9.377, 21.828], [10.329, 2.401, 17.851], [8.131, 5.878, 23.217], [2.881, 2.376, 23.216], [1.453, 0.562, 15.895], [8.13, 2.378, 23.217], [1.736, 4.127, 23.644], [4.177, 4.128, 23.585], [5.302, 7.679, 19.921], [2.819, 7.647, 19.286], [9.378, 2.38, 21.632], [3.881, 5.809, 19.436], [10.109, 1.294, 14.095], [4.178, 7.629, 23.588], [10.794, 7.626, 22.117], [5.545, 4.13, 22.112], [5.323, 0.381, 20.056], [5.953, 4.123, 16.146], [5.396, 4.416, 19.872], [1.25, 7.532, 18.013], [1.406, 5.876, 21.83], [7.196, 7.314, 16.427], [10.623, 7.701, 19.857], [10.565, 9.344, 17.729], [1.405, 2.377, 21.832], [6.637, 0.69, 18.659], [7.611, 2.556, 18.663], [8.166, 0.54, 19.986], [1.738, 7.626, 23.641], [2.882, 9.375, 23.216], [10.794, 4.126, 22.117], [5.835, 7.728, 14.145], [9.427, 7.629, 23.591], [9.427, 0.627, 23.589], [7.789, 9.615, 17.985], [9.253, 9.339, 19.448], [5.545, 0.63, 22.114], [1.064, 0.779, 17.911], [6.656, 9.379, 21.826], [10.475, 5.929, 17.749], [9.378, 5.881, 21.632], [7.359, 5.567, 14.517], [2.384, 2.333, 17.749], [10.642, 9.342, 14.913], [4.227, 5.169, 14.442], [0.172, 5.399, 11.249], [9.146, 7.326, 12.269], [8.06, 7.628, 19.498], [8.865, 5.803, 16.265], [5.312, 2.059, 17.868], [5.267, 9.518, 17.89], [6.447, 10.469, 13.722], [4.817, 1.278, 12.711], [1.446, 2.393, 14.484], [8.344, 9.369, 14.374], [1.148, 4.161, 15.686], [2.54, 5.733, 17.562], [9.233, 5.888, 19.529], [2.418, 5.825, 15.442], [5.908, 1.384, 15.343], [1.417, 7.746, 15.978], [3.958, 0.893, 16.477], [5.424, 3.27, 14.095], [3.388, 7.86, 13.057]]}, "run_times": ["melt and quench of 2 cells with the learned potential PET-MAD, 64 runs (166 atoms): 2,127 to 7,478 s each on 4 vCPUs (AMD EPYC, Intel Xeon).", "r²SCAN relaxation, 128 runs (166 atoms): 109 to 1,569 s each on 16 vCPUs (AMD EPYC, Intel Xeon).", "HSE06 single point, 4 runs (166 atoms): 486 to 1,029 s each on 16 vCPUs (AMD EPYC, Intel Xeon)."]}